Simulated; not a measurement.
{"formula": "Au2Bi3", "space_group": "C2/c", "property": "Mössbauer parameters", "of": {"nucleus": "197Au"}, "method": {"name": "r²SCAN+rVV10", "program": "dft", "known_error": "Those of linear gold(I) were 11 to 38% too small, and those of square-planar gold(III) up to 1.9 mm/s off, most of all where the measured one is near zero."}, "notes": ["Spin–orbit coupling is left out, which can move the gradients at and beside Au and Bi. In our tests it moved some heavy elements' by next to nothing, and Bi's in Bi₂Se₃ by over half.", "The line was fitted to shifts from −1.47 to +2.45 mm/s, so one outside that range may be further off."], "structure": {"cell": {"a": 11.404, "b": 7.915, "c": 7.07, "beta": 120.31}, "sites": [["Au", "8f", 0.0842, 0.2461, 0.1467], ["Bi", "4e", 0, 0.5763, 0.25], ["Bi", "8f", 0.1766, 0.0623, 0.5676]], "relaxed_in": "r²SCAN+rVV10", "starting_structure": "a calculated one from the Alexandria database"}, "values": {"sites": {"Au": {"isomer_shift_mm_per_s": null, "quadrupole_splitting_mm_per_s": -0.16, "Vzz_1e21_V_per_m2": -1.36, "asymmetry": 0.75, "Vzz_axis": "towards a neighbouring Bi"}}}, "ground_state": {"method": "r²SCAN+rVV10", "program": "dft", "energy_above_hull_meV_per_atom": 60, "magnetic_order": "none"}, "notes_on_the_results": {"notes": ["The parameters are for atoms at rest. Velocities are for the γ ray of 77.3 keV. The splitting has the sign of eQVzz, for the ground level's tabulated quadrupole moment Q of +547 mb (Stone, IAEA, INDC(NDS)-0833, 2021).", "At Au the isomer shift comes out as +2.65 mm/s.", "At Au, a coarser mesh of k-points changes the quadrupole splitting by 0.01 mm/s.", "By Löwdin's projections in the DFT code, Au's d orbitals hold 9.64 electrons, and dxy + dx²−y² − (dxz + dyz)/2 − dz² is 0.00, with z along the axis of Vzz. These counts move charge from anions to cations, so they compare only between sites with like neighbours, and to about 0.03 electron. A positive imbalance makes Vzz more positive, but uneven p orbitals, which aren't counted, often outweigh it.", "The isomer shift is against a source in Pt, from the density at the nucleus by a straight line that is fitted to the measured shifts of 12 sites. It misses those by nearly a fifth of their range, so the shift isn't given as a value.", "The remaining notes are on the crystal's structure and ground state.", "Another structure of this formula, one from Alexandria in space group P2_1/m, lies 18 meV per atom below the crystal."]}, "run_times": {"this_property": ["r²SCAN+rVV10 single point with electric field gradients (10 atoms, 1,536 k-points): 3.6 min on 16 vCPUs (Intel Xeon).", "r²SCAN+rVV10 single point with electric field gradients on a coarser k-mesh as a check (10 atoms, 9×9×9 k-mesh): 83 s on 16 vCPUs (Intel Xeon).", "r²SCAN+rVV10 single point (10 atoms, 7×7×7 k-mesh): 20 s on 16 vCPUs (Intel Xeon).", "Together these used 86 vCPU-minutes."]}}